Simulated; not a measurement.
{"formula": "Na4H2O", "space_group": "Pbam", "property": "spin–orbit splittings at the band edges", "method": {"name": "r²SCAN with spin–orbit coupling", "program": "dft", "known_error": "In our tests on 11 semiconductors with no atom heavier than tellurium, r²SCAN's split-off energies were typically 5% under the measured ones (in Carrier and Wei, arXiv:cond-mat/0403409), while its gaps are usually too narrow, and its spin splittings have had only one test against measurement (Sakano et al., arXiv:1205.3005)."}, "notes": ["The bands, and so the gap, were made self-consistent with spin–orbit coupling, with no atom moved.", "The crystal has an inversion, which with time reversal keeps every level twofold, so no band's spins are split.", "Coordinates of k are in the reciprocal axes of the conventional cell.", "The remaining notes are on the crystal's structure and ground state.", "The gap in r²SCAN is typically 20 to 30% too narrow, by our tests."], "values": {"r²SCAN_gap_without_the_coupling_eV": 2.67, "r²SCAN_gap_with_the_coupling_eV": 2.67, "valence_top_at": "near k = (0.33, 0, 0)", "conduction_bottom_at": "zone-boundary point k = (0, 0, 0.5)", "valence_spin_splitting_meV": 0, "valence_spin_splitting_coefficient_α_eV_Å": 0, "conduction_spin_splitting_meV": 0, "conduction_spin_splitting_coefficient_α_eV_Å": 0}, "structure": {"cell": {"a": 5.863, "b": 10.343, "c": 3.52}, "sites": [["Na", "4g", 0.1666, 0.1945, 0], ["Na", "4h", 0.229, 0.9566, 0.5], ["O", "2a", 0, 0, 0], ["H", "4h", 0.046, 0.68, 0.5]], "relaxed_in": "r²SCAN", "starting_structure": "a calculated one from the Alexandria database"}, "ground_state": {"method": "r²SCAN", "program": "dft", "energy_above_hull_meV_per_atom": 45, "magnetic_order": "none"}, "notes_on_the_results": {"notes": ["Without the coupling, neither edge is a threefold level that lies clear of the other bands, so no split-off energy is given."]}, "run_times": {"this_property": ["r²SCAN+SOC single point with band energies (14 atoms, 48 k-points, with a search for the band edges over many further k-points): 6 s on 16 vCPUs (AMD EPYC)."]}}